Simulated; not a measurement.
{"formula": "Ca6CrN5", "space_group": "P6_3/mcm", "property": "band gap", "method": {"name": "HSE06, without phonons or spin–orbit coupling", "program": "dft", "known_error": "In our tests on 44 magnetic insulators of 3d metals, HSE06 missed the measured gap, mostly an edge of absorption, by 0.7 eV on average, and was usually too wide."}, "notes": ["Whether the gap is direct is judged in the zone of the magnetic cell, which is twice as large as the crystal's primitive cell and folds its bands.", "HSE06 can open a false gap in a magnetic chalcogenide, pnictide or intermetallic compound of V, Cr, Fe, Co or Ni that is really a metal, or make a real gap far too wide: in one of our tests three times the measured one.", "The remaining notes are on the crystal's structure and ground state.", "r²SCAN can choose the wrong magnetic order, or give one to a crystal that really has none."], "caution": "The crystal's structure or ground state is in some doubt; see the notes after the results.", "structure": {"cell": {"a": 6.223, "c": 12.244}, "sites": [["Ca", "12k", 0.3975, 0, 0.1186], ["Cr", "2a", 0, 0, 0.25], ["N", "4d", "1/3", "2/3", 0], ["N", "6g", 0.7142, 0, 0.25]], "relaxed_in": "r²SCAN", "starting_structure": "a guess, made by putting other elements into another crystal's structure, and relaxing or resizing it with learned potentials"}, "values": {"band_gap_eV": 2.02, "gap_type": "direct", "least_direct_gap_eV": 2.02, "sizes_of_the_largest_moments_within_atomic_spheres_μB": {"Cr": 0.84}}, "ground_state": {"method": "r²SCAN", "program": "dft", "energy_above_hull_meV_per_atom": 18, "band_gap_eV": 0.79, "magnetic_order": "antiferromagnetic"}, "notes_on_the_results": {"notes": ["The remaining notes are on the crystal's structure and ground state.", "A distortion to a lower symmetry strains the crystal by up to 0.6% and shifts atoms by up to 0.09 Å, which is averaged out in the structure that is given."]}, "run_times": {"this_property": ["HSE06 single point with band energies (48 atoms, 8 k-points, bands at 4 k-points, spin-polarised): 84 s on 32 vCPUs (AMD EPYC)."]}}